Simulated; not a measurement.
{"property": "how strain changes a hop's barrier", "host": "monoclinic HfO2", "formula": "HfO2", "defect": "an interstitial Sn", "symbol": "Sn_i", "method": "Plane-wave PAW DFT, in a supercell of 144 sites with one k-point away from Γ, Gaussian smearing of 0.01 eV and no symmetry, at 0 K and without vibrations, dispersion or spin–orbit coupling. The starts are the lowest form and the highest saddle of the lowest path for long-range travel that a search with elastic bands had found in r²SCAN, without strain and with an older build. r²SCAN relaxed the atoms to 0.005 eV/Å without strain, and to 0.01 at each strain of the series. The saddle, to twice those forces, came from a minimum-mode search that tested its curvature and order once but not its ends, and was mostly followed by relaxations across that mode and our own Newton steps along it. HSE06 and PBEsol each moved the atoms again, without strain. Each method has its own lattice and elastic constants, and its cutoff's middle is 570 eV in r²SCAN, 510 eV in HSE06 and 510 eV in PBEsol. Each relaxed cell was searched for lower electronic states. A strained one starts from the unstrained structure and magnetic order, so another form may come lower under strain. Dipoles come from the stress less the perfect supercell's, averaged over the defect's own symmetry.", "known_error": "This kind missed its check against measurements. The main methods missed five measured migration volumes, all small, by 93% of their mean size on average. Only one was in a host with a gap, germanium, where r²SCAN has the right sign but over twice the size. No saddle's anisotropy was checked. A migration volume can depend on the supercell's size, mostly in oxides and Ge. In r²SCAN a larger supercell changed 13 of 77 migration volumes by over 10% and 0.5 Å³, with a median of 19% among those. Ten of them were among the 32 in oxides, and two among the five in Ge.", "definitions": "Strain and stress are positive in tension. The conventional cell's a lies along x and its b in the plane of x and y, and tensors are listed as xx, yy, zz, yz, xz and xy. The elastic dipole is minus the formation energy's slope in the strain, with the atoms' chemical potentials fixed. The relaxation volume is that energy's slope in the pressure, where 1 Å³ is 6.24 meV/GPa. It's the crystal's change of volume at a fixed number of sites. An atom's listed neighbours are only its nearest, and may leave out bonds that are over about a tenth longer. The barrier is the saddle's energy over the lowest form's, which needn't lie beside it, and leaves out the defect's formation. The migration dipole is the saddle's less the mean over the lowest form's orientations, and a positive migration volume means that pressure raises the barrier. Under biaxial strain the crystal is a film on the named plane with a free face, and under uniaxial stress a bar along the named direction with free sides, both by linear elasticity.", "notes": ["This charge needn't be the stable one at a given Fermi level.", "The series changes the barrier by more than the margin at which the search met another saddle on this path. No such rival was strained, so at the larger strains this needn't be the barrier to travel.", "Without strain, one such path runs only along one line, or any equivalent one, and the search found none as low that spreads further."], "host_crystal": {"space_group": "P2_1/c", "a_b_c_Å": {"r²SCAN": [5.113, 5.182, 5.295], "HSE06": [5.127, 5.174, 5.302], "PBEsol": [5.096, 5.177, 5.271]}, "β_in_r²SCAN_degrees": 99.5, "volume_per_atom_Å3": {"r²SCAN": 11.53, "HSE06": 11.56, "PBEsol": 11.43}, "bulk_modulus_GPa": {"r²SCAN": 195, "HSE06": 209, "PBEsol": 185}, "elastic_constants_in_r²SCAN_GPa": {"C11": 346, "C12": 180, "C13": 97, "C15": 48, "C22": 431, "C23": 173, "C25": -9, "C33": 280, "C35": 8, "C44": 96, "C46": -11, "C55": 100, "C66": 142}, "band_gap_eV": {"r²SCAN": 4.59, "HSE06": 5.72, "PBEsol": 3.97}, "gap_under_pressure_meV_per_GPa": {"r²SCAN": 5.4, "HSE06": 0.4, "PBEsol": 9.3}}, "lowest_form": {"charge": 0, "net_spin_μB": 0, "structure_in_r²SCAN": {"point_group_within_0.1_Å": "-1", "in_words": "One Sn lies between the sites, with 4 O at 2.23 to 2.29 Å, 2 Hf at 2.57 Å and 2 Hf at 2.96 Å. The host's other largest moves are O by 0.32 Å, O by 0.32 Å, O by 0.32 Å and O by 0.32 Å.", "nearest_atoms_Å": ["Sn 0.00 0.00 0.00", "O -0.12 1.07 1.96", "O 0.12 -1.07 -1.96", "O 0.59 1.98 -1.00", "O -0.59 -1.98 1.00", "Hf -1.94 -0.17 1.67", "Hf 1.94 0.17 -1.67", "Hf 1.28 2.44 1.05", "Hf -1.28 -2.44 -1.05"]}, "Bader_charges_and_volumes_in_r²SCAN": "Sn +0.59 e and 16.8 Å³; the perfect host's Hf +2.73 e and 9.8 Å³; the perfect host's O -1.36 e and 12.4 Å³", "elastic_dipole_eV": {"r²SCAN": [28.2, 28.8, 17.3, -0.2, -8.2, -2.1], "HSE06": [28.5, 28.9, 16.4, -0.3, -8.4, -2.2], "PBEsol": [25.2, 25.9, 17.1, -0.5, -8.3, -1.5]}, "relaxation_volume_Å3": {"r²SCAN": 20.1, "HSE06": 18.7, "PBEsol": 20.3}}, "saddle": {"charge": 0, "net_spin_μB": 0, "structure_in_r²SCAN": {"point_group_within_0.1_Å": "1", "in_words": "One Sn lies between the sites, with 3 O at 2.09 to 2.23 Å and 5 Hf at 2.69 to 2.95 Å. One O has 1 Sn at 2.09 Å and 2 Hf at 2.12 to 2.16 Å, and lies 0.76 Å from a site of O, which in the perfect crystal has 3 neighbours at a mean 2.08 Å. The host's other largest moves are Hf by 0.69 Å, O by 0.64 Å, O by 0.42 Å and Hf by 0.34 Å.", "nearest_atoms_Å": ["O 0.67 0.80 -0.07", "Sn -0.67 -0.80 0.07", "O 0.68 -2.27 0.75", "Hf 2.16 -0.69 0.12", "Hf -1.07 1.86 0.66", "O -2.15 -2.33 -0.59", "Hf -0.21 -0.47 -2.55", "Hf -3.42 -0.78 0.23", "O 1.46 -1.27 -1.87", "Hf -1.18 -3.64 0.66"]}, "Bader_charges_and_volumes_in_r²SCAN": "Sn +0.67 e and 16.4 Å³; O -1.31 e and 12.1 Å³", "elastic_dipole_eV": {"r²SCAN": [42.3, 41.6, 26.3, -0.6, -1.8, 4.2], "HSE06": [42.2, 41.7, 26.2, -0.6, -2.3, 4.3], "PBEsol": [40.2, 39.3, 25.1, -0.6, -0.8, 3.9]}, "relaxation_volume_Å3": {"r²SCAN": 28.3, "HSE06": 26.9, "PBEsol": 28.3}}, "hop": {"largest_moves_between_its_ends": "Sn by (-1.1, 0.1, -2.5) Å and Hf by (0.8, -0.3, -1.3) Å", "barrier_eV": {"r²SCAN": 2.14, "HSE06": 2.08, "PBEsol": 2.21}, "migration_dipole_eV": {"r²SCAN": [14.2, 12.9, 9.0, -0.6, 6.4, 4.2], "HSE06": [13.7, 12.9, 9.8, -0.6, 6.2, 4.3], "PBEsol": [14.9, 13.4, 8.0, -0.6, 7.5, 3.9]}, "migration_volume_Å3": {"r²SCAN": 8.1, "HSE06": 8.2, "PBEsol": 8.0}, "slopes_of_the_barrier": {"meV_per_%_of_biaxial_strain": {"(0 0 1)": {"r²SCAN": -165, "HSE06": -155, "PBEsol": -187}}, "meV_per_%_of_strain_under_uniaxial_stress": {"[1 0 0]": {"r²SCAN": -50, "HSE06": -46, "PBEsol": -51}}}, "classical_rates_with_an_assumed_prefactor_of_1e13_per_s": {"at_400_°C": {"log10_of_hops_per_s": {"r²SCAN": -3.0, "HSE06": -2.6, "PBEsol": -3.6}, "factor_at_1_GPa_of_pressure": {"r²SCAN": 0.42, "HSE06": 0.42, "PBEsol": 0.42}, "range_of_the_methods_in_decades": 1.0}, "at_1000_°C": {"log10_of_hops_per_s": {"r²SCAN": 4.5, "HSE06": 4.8, "PBEsol": 4.2}, "factor_at_1_GPa_of_pressure": {"r²SCAN": 0.63, "HSE06": 0.63, "PBEsol": 0.64}, "range_of_the_methods_in_decades": 0.5}}}, "agreement_of_the_methods": "Each of the defect's volumes and slopes has 3 methods. Of the 5 that aren't close to zero, they agree on every sign, and their range is a median 8% of the largest size.", "series_in_r²SCAN": {"hydrostatic_pressure": {"volume_change_%": [-1.5, 0.0, 1.5], "pressure_GPa": [2.81, 0.0, -3.03], "lowest_form": {"change_in_formation_energy_meV": [374, 0, -363], "mean_distance_from_Sn_to_its_4_nearest_O_Å": [2.262, 2.264, 2.267]}, "saddle": {"change_in_formation_energy_meV": [513, 0, -518], "mean_distance_from_Sn_to_its_3_nearest_O_Å": [2.133, 2.14, 2.149]}, "barrier_eV": [2.28, 2.141, 1.986]}, "biaxial_strain_on_(0 0 1)": {"strain_%": [-2.0, -1.0, 0.0, 1.0, 2.0], "stress_GPa": [-8.93, -4.41, 0.0, 4.25, 8.31], "volume_change_per_unit_strain": 1.05, "lowest_form": {"change_in_formation_energy_meV": [892, 436, 0, -425, -841], "mean_distance_from_Sn_to_its_4_nearest_O_Å": [2.269, 2.266, 2.264, 2.263, 2.264]}, "saddle": {"change_in_formation_energy_meV": [1155, 590, 0, -597, -1200], "mean_distance_from_Sn_to_its_3_nearest_O_Å": [2.14, 2.136, 2.14, 2.146, 2.155]}, "barrier_eV": [2.404, 2.294, 2.141, 1.969, 1.782]}, "uniaxial_stress_along_[1 0 0]": {"strain_%": [-1.0, 0.0, 1.0], "stress_GPa": [-2.36, 0.0, 2.48], "volume_change_per_unit_strain": 0.52, "lowest_form": {"change_in_formation_energy_meV": [192, 0, -197], "mean_distance_from_Sn_to_its_4_nearest_O_Å": [2.268, 2.264, 2.26]}, "saddle": {"change_in_formation_energy_meV": [242, 0, -248], "mean_distance_from_Sn_to_its_3_nearest_O_Å": [2.136, 2.14, 2.143]}, "barrier_eV": [2.191, 2.141, 2.09]}}, "run_times": ["r²SCAN relaxation and search for lower states of the perfect supercell, in the DFT code (144 atoms): 178 s on 16 vCPUs (AMD EPYC).", "r²SCAN relaxation and search for lower states, in the DFT code (145 atoms): 495 s on 16 vCPUs (Intel Xeon).", "r²SCAN relaxations and searches for lower states under strain of the perfect supercell, in the DFT code, 3 runs (144 atoms): 237 to 475 s each on 16 vCPUs (AMD EPYC).", "r²SCAN relaxations and searches for lower states under strain, in the DFT code (145 atoms): 3,829 s on 16 vCPUs (AMD EPYC).", "r²SCAN saddle search and search for lower states, in the DFT code (145 atoms): 1,483 s on 16 vCPUs (Intel Xeon).", "r²SCAN saddle searches and searches for lower states under strain, in the DFT code (145 atoms): 3,479 s on 16 vCPUs (AMD EPYC).", "HSE06 relaxation and search for lower states of the perfect supercell, in the DFT code (144 atoms): 42 s on one H200.", "HSE06 relaxation and search for lower states, in the DFT code (145 atoms): 51 s on one H200.", "HSE06 saddle search and search for lower states, in the DFT code (145 atoms): 52 s on one H200.", "PBEsol relaxation and search for lower states of the perfect supercell, in the DFT code (144 atoms): 105 s on 8 vCPUs (AMD EPYC).", "PBEsol relaxation and search for lower states, in the DFT code (145 atoms): 226 s on 8 vCPUs (AMD EPYC).", "PBEsol saddle search and search for lower states, in the DFT code (145 atoms): 258 s on 8 vCPUs (AMD EPYC)."]}